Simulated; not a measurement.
{"formula": "Ba3SrO4", "space_group": "Cmmm", "property": "lattice thermal conductivity", "of": {"temperature_K": 300}, "method": {"name": "the phonons' Boltzmann equation with three-phonon, four-phonon and isotope scattering, and wave-like tunnelling between branches, on forces from r²SCAN", "program": "The DFT code, phono3py 4.13 and FourPhonon 1.3, with our own scripts for the force constants", "known_error": "In our tests near 300 K, some in PBEsol, crystals that were too anharmonic for this method or had imaginary modes came out at 0.3 to 4 times the measured value."}, "notes": ["Ba and Sr are ordered here on sites with like surroundings, over which a real sample may mix them at random. The conductivity is the ordered model's. Scattering by disorder is left out, so the disordered alloy's may be several times lower, above all where it mixes unlike masses.", "An element's sites are numbered in the order in which the structure lists them.", "Wavevectors q are in the reciprocal axes of the conventional cell.", "The remaining notes are on the crystal's structure and ground state.", "The gap in r²SCAN is typically 20 to 30% too narrow, by our tests."], "caution": "Some of these results are doubtful; see the notes after them.", "values": {"conductivity_W_per_m_K": null}, "structure": {"cell": {"a": 7.719, "b": 10.903, "c": 3.853}, "sites": [["Ba", "2a", 0, 0, 0], ["Ba", "4f", 0.25, 0.25, 0.5], ["Sr", "2b", 0.5, 0, 0], ["O", "4h", 0.2595, 0, 0.5], ["O", "4i", 0, 0.2559, 0]], "relaxed_in": "r²SCAN", "starting_structure": "a calculated one from the Alexandria database"}, "ground_state": {"method": "r²SCAN", "program": "dft", "energy_above_hull_meV_per_atom": 24, "magnetic_order": "none"}, "notes_on_the_results": {"notes": ["The conductivity isn't settled, since at 300 K the calculated widths of its phonons are on average 11.0% of their frequencies, and we trust this perturbation theory only up to 8%. Without four-phonon scattering, whose calculated rates are unsure once they are so high, the mean width would be 7.2%. The fitted force constants give no imaginary phonon.", "The solution itself came to 2.04 W/(m K), as a mean over directions. That and the figures below may be far off, and count as no values. In our tests, crystals that were too anharmonic mostly came out at 0.4 to 0.9 times their measured conductivities, but CuI at 4 times. The force constants were fitted to the forces in 140 randomly displaced supercells, with Born charges found by perturbation theory with r²SCAN.", "By direction, the solution came to 2.04 W/(m K) along a, 1.96 along b and 2.12 along c.", "The heat capacity is 1.91 MJ/(m³ K). In displacements as large as classical thermal motion's, the cubic forces are 18% of the harmonic ones. The strongest bonds set that figure, which says little of a loosely held atom. Over all the modes, most of which carry little heat, the phonons' widths are on average 11.0% of their frequencies, and would be 7.2% without four-phonon scattering. Four-phonon collisions make 22% of the scattering of those that carry the heat.", "Half of the heat is carried by phonons below 59 cm⁻¹, and nine tenths below 333, in a spectrum that reaches 422. Half is carried by free paths of over 5.4 nm, in modes that hold 2.0% of the heat capacity. Half is carried by phonons that are faster than 2.4 km/s, and half by those that live longer than 2.3 ps. These medians follow whichever modes still carry the heat, so more scattering can raise them.", "By frequency, in steps of 50 cm⁻¹ from zero, the shares of the heat are 44, 25, 6, 2, 5, 4, 6 and 7%, with 1% above 400. By branch, counted from the lowest at each wavevector, the first 6 carry 21, 20, 15, 3, 3 and 4%, and the other 18 together 36%.", "These are the 8 modes with the largest shares of the heat on this mesh of 1,530 wavevectors, each with its number of equivalent wavevectors, its frequency, speed and lifetime, and their joint share: branch 2 at q = (0, 1/5, 0), ×2, 16 cm⁻¹, 2.5 km/s, 100 ps, 3.0%; branch 1 at q = (0, 1/5, 0), ×2, 15 cm⁻¹, 2.5 km/s, 110 ps, 2.9%; branch 1 at q = (0, 0, 1/17), ×2, 13 cm⁻¹, 2.5 km/s, 120 ps, 2.5%; branch 1 at q = (1/9, 0, 0), ×2, 12 cm⁻¹, 2.5 km/s, 120 ps, 2.5%; branch 1 at q = (1/9, 1/5, 1/17), ×8, 23 cm⁻¹, 2.4 km/s, 35 ps, 2.4%; branch 1 at q = (1/9, 0, 1/17), ×4, 18 cm⁻¹, 2.4 km/s, 63 ps, 2.2%; branch 2 at q = (1/9, 0, 1/17), ×4, 18 cm⁻¹, 2.4 km/s, 60 ps, 2.1%; branch 3 at q = (1/9, 0, 0), ×2, 23 cm⁻¹, 4.7 km/s, 25 ps, 1.8%. The modes nearest Γ also stand for the longer waves that the mesh misses, so their shares, and those of the lowest frequencies, depend on the mesh. The four-phonon rates are sampled at random, so the lifetime and share of a mode that is scattered mostly that way can be far off.", "It would be 27% higher without four-phonon scattering, the same with one isotope of each element, and 1% lower by relaxation times, which treat every collision as resisting the flow. Tunnelling between modes gives 19% of it, or 0.38 W/(m K), which is left out of the shares of the heat above. Our own correction for the longest sound waves, which phono3py's mesh samples poorly, gives 9% of the conductivity. In grains of 100 nm, whose walls scatter every phonon, it is 1.68 W/(m K), or 82% as much. Of the heat in those grains, tunnelling aside, half is carried below 81 cm⁻¹ and nine tenths below 348, and the lowest three branches carry 44%. With the bulk crystal's tunnelling, the conductivity within such a grain is 1.70 W/(m K) along a, 1.57 along b and 1.78 along c. Tunnelling isn't calculated again for the mean values without four-phonon scattering, with one isotope of each element and in grains, but is held at 0.38 W/(m K).", "By the fitted force constants, the lowest optical mode at Γ is 63 cm⁻¹, moving the atoms mostly along c, with 72% of its kinetic energy on Ba (65% on Ba1) and 26% on Sr; and the lowest mode of the waves that double the cell, at q = (1/2, 1/2, 0), is 47 cm⁻¹, with 99% of its kinetic energy on Ba (56% on Ba1 and 43% on Ba2).", "At 300 K its phonons are strongly damped. Heat then also shifts their frequencies, which is left out, and can change the value by a third or more.", "A separate calculation of its harmonic spectrum, by frozen waves, found no imaginary mode at its own wavevectors."]}, "run_times": {"this_property": ["Drawing of randomly displaced supercells: 1 s on 4 vCPUs (Intel Xeon).", "r²SCAN single point, 142 runs: from 8 s (24 atoms, 2×2×2 k-mesh) to 29 s (40 atoms, 2×2×2 k-mesh) on 4 vCPUs (AMD EPYC), summing to 38 min.", "r²SCAN single point, 2 runs (40 atoms, 9 k-points): 8 to 9 s each on 16 vCPUs (AMD EPYC).", "r²SCAN DFPT permittivity and Born charges with their ground state (8 atoms, 96 k-points, further k-points of its own for the field's response): 14 s on 16 vCPUs (AMD EPYC).", "phono3py and FourPhonon, phonon Boltzmann transport with three-phonon scattering and randomly sampled four-phonon processes, after a fit of force constants to given forces (8 atoms, 1,530 three-phonon q-points): 3.2 min on 16 vCPUs (Intel Xeon).", "Together these used 3.5 vCPU-hours."]}}